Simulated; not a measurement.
{"formula": "RbAu2Pb2", "space_group": "C2/m", "property": "relaxed structure and formation energy", "method": {"name": "r²SCAN", "program": "our DFT code", "known_error": "On alloys and other crystals with few anions or none in our tests, it missed measured formation enthalpies by 0.05 eV per atom and volumes by 1.5% on average. Its competing phases and elements may have used any of our builds. Put on one zero, their energies agreed within 0.13 meV per atom in nine of ten, but about one magnetic run in fifty ended in another state."}, "notes": ["A learned potential took the relaxation's first steps, and DFT finished it. No distortion of lower symmetry was looked for, except any that an order of spins or orbitals brings, so the crystal may be unstable against one.", "The values with spin–orbit coupling rest on a further run, with no atom moved. All the others leave it out. In our tests on six compounds, our DFT code and VASP differed by 0.01 eV per atom on average in the coupling's effect on the formation energy.", "The hull is built from a list of measured and predicted phases of these elements, in the same method. Most of those were relaxed by a learned potential and then loosely by DFT, which in a few left the potential's cell as it was.", "In our tests the cohesive energies of 22 transition metals missed by 0.4 eV per atom on average, and a compound carries its elements' errors in proportion.", "Without spin–orbit coupling, which lowers free atoms of Tl, Pb, Bi and Po, the cohesive energy is too high.", "The states at the Fermi level are averaged over about 0.1 eV.", "The formation energy is relative to bcc Rb, fcc Au and fcc Pb.", "Our list of phases has no other structure of this formula, so none was compared."], "values": {"formation_energy_eV_per_atom": -0.269, "energy_above_hull_meV_per_atom": 0, "cohesive_energy_eV_per_atom": 2.91, "band_gap_eV": 0.0, "states_at_fermi_level_per_eV_per_atom": 0.32, "unenhanced_sommerfeld_coefficient_mJ_per_K2_per_mol_of_atoms": 0.75, "density_g_per_cm3": 9.6, "volume_Å3_per_atom": 30.91, "magnetic_order": "none", "formation_energy_with_spin_orbit_eV_per_atom": -0.253, "band_gap_with_spin_orbit_eV": 0.0, "states_at_fermi_level_with_spin_orbit_per_eV_per_atom": 0.32, "dimensions_of_bonding": 3, "is_polar": false, "nearest_neighbours_Å": {"Au–Au": 2.87, "Au–Pb": 2.89, "Rb–Au": 3.47}, "neighbours": {"Rb": "6 Au (2 at 3.47 and 4 at 3.77 Å) and 10 Pb (4 at 3.97, 2 at 4.19 and 4 at 4.20 Å)", "Au": "2 Au at 2.87 Å, 4 Pb (2 at 2.89, 1 at 2.90 and 1 at 2.98 Å) and 3 Rb (1 at 3.47 and 2 at 3.77 Å)", "Pb": "4 Au (2 at 2.89, 1 at 2.90 and 1 at 2.98 Å), 3 Pb (2 at 3.57 and 1 at 3.76 Å) and 5 Rb (2 at 3.97, 1 at 4.19 and 2 at 4.20 Å)"}, "lowest_mixture_of_other_formulas": [{"formula": "RbAu4Pb6", "space_group": "Fddd", "share_of_atoms": 0.508, "formation_energy_eV_per_atom": -0.184, "structure_is_by_analogy": true}, {"formula": "Rb2Au3Pb", "space_group": "Pmma", "share_of_atoms": 0.369, "formation_energy_eV_per_atom": -0.349, "structure_is_from": "OQMD"}, {"formula": "RbAuPb2", "space_group": "Cmcm", "share_of_atoms": 0.123, "formation_energy_eV_per_atom": -0.298, "structure_is_from": "Alexandria"}], "energy_above_that_mixture_meV_per_atom": -10}, "structure": {"cell": {"a": 12.424, "b": 4.755, "c": 5.486, "beta": 107.54}, "sites": [["Rb", "2a", 0, 0, 0], ["Au", "4i", 0.2535, 0, 0.8564], ["Pb", "4i", 0.3421, 0, 0.4243]], "relaxed_in": "r²SCAN", "before_relaxation": {"source": "a calculated one from the Open Quantum Materials Database", "space_group": "C2/m", "cell": {"a": 12.282, "b": 4.818, "c": 5.558, "beta": 107.95}, "sites": [["Rb", "2a", 0, 0, 0], ["Au", "4i", 0.254, 0, 0.8553], ["Pb", "4i", 0.3448, 0, 0.4257]]}}, "notes_on_the_results": {"notes": ["The relaxed crystal is itself among the listed phases, one from OQMD.", "No lower state came from starting with parallel spins."]}, "run_times": {"relaxation_and_ground_state": ["The learned potential PET-MAD, first guess at the structure, which DFT may not use (5 atoms): 14 s on 4 vCPUs (AMD EPYC).", "Our DFT code, r²SCAN single point, 5 runs (5 atoms): from 6 s (243 k-points, light settings) to 13 s (588 k-points) on 4 vCPUs (AMD EPYC), summing to 40 s.", "Our DFT code, r²SCAN relaxation (5 atoms, 240 k-points, 7 steps): 7 s on 16 vCPUs (AMD EPYC).", "Our DFT code, r²SCAN single point with band energies (5 atoms, 315 k-points, bands at 396 k-points): 6 s on 16 vCPUs (AMD EPYC).", "Our DFT code, r²SCAN single point with density of states (5 atoms, 128 k-points, 1,024-point k-mesh for the density of states): 4 s on 16 vCPUs (AMD EPYC).", "Our DFT code, r²SCAN+SOC single point with density of states (5 atoms, 128 k-points, 1,024-point k-mesh for the density of states): 13 s on 16 vCPUs (AMD EPYC).", "Together these used 12 vCPU-minutes."]}}